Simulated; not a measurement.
{"what": "The passage of one Na atom through graphene with a divacancy whose 4 rim atoms are replaced by O.", "series": ["Metals through graphene with a divacancy whose 4 rim atoms are replaced by O (the metal changes)", "Na through openings in graphene (the opening changes)"], "method": "Plane-wave PAW DFT in our DFT code, with a smooth cutoff about 540 eV, Gaussian smearing of 0.05 eV, a dipole correction and a search for lower electronic states at each minimum and top. Structures, and every value that names no other method, are from r²SCAN+rVV10 on a shifted 2×2 k-mesh, at its own lattice constant. The values of HSE06+rVV10, rev-vdW-DF2, RPBE are single points at those structures, and not their own minima or saddles. HSE06's rVV10 has our DFT code's own fitted damping. RPBE has no dispersion. Each value under energies includes the change that r²SCAN+rVV10 gave on a shifted 4×4 k-mesh. The periodic cell is neutral, with one guest, and the sheet free-standing, with no substrate, metal film or field. Energies are static, with no zero-point or thermal terms, and with collinear spin and no spin–orbit coupling.", "search": "The learned potential PET-MAD-S 1.6 proposed the structures: it dropped the atom on up to ten spots of each face (or of one, where they're alike) and put it at 16 random places in the sheet, all within 2.5 Å of the defect's middle, and relaxed 6 ways through, of which 1 had its minima relaxed in DFT. The minima and tops given here were then relaxed in r²SCAN+rVV10, with every atom free and the cell fixed, the tops by a climbing elastic band. The atom was also dropped into the widest channel in r²SCAN+rVV10 itself. The path is the lowest over all those hops, which may be joined through copies by symmetry. Hops that looked far lower than the highest weren't climbed. No path was tried on which the atom stays behind in place of one of the sheet's, so a lower route may exist.", "lab_check": "The barriers are unchecked, as we found no measured one for a metal's passage through a known opening. Against related measurements, mostly on supported sheets or bulk crystals, r²SCAN+rVV10 missed two of our marks. Taking a top under the free atom's energy plus 0.3 eV as passable, it gave 4 of 5 reported outcomes (3 of them inferred with DFT's help), but not the only one that was blocked, Au at bilayer silica. For K on graphene it gave a binding 46% (0.46 eV) stronger, and a height just over 7% lower, than those on graphite, against marks of 25% and 7%. It met our marks on 6 bond lengths in graphene's holes (1.2% off on average; 4 are EXAFS fits of N-doped carbon powders) and on adatoms' sites and magnetism (5 of 6 right, but not Co's site).", "known_errors": "The search can miss a lower path or minimum. A second one, with other random starts and twice the effort, moved 5 of 58 random cases' barriers by over 0.1 eV: one down by 0.4 eV (53%), and four up by 8 to 14%. Another learned potential led DFT to a barrier over 0.1 eV lower in 2 of 27 (by 4 to 5%), and to such a deeper minimum in 1 of 28 (by 7% of its binding). Cells about twice as large moved 10 barriers by 0.05 eV on average (1.5% of their mean, but 45% of the smallest), and their binding energies by up to 7%, though the cases that depend most on the k-mesh weren't among them. In 4 cases VASP, on the same structures, differed by up to 0.02 eV in the barrier (at most 8%) and up to 0.13 eV in the binding energy (29% of that one).", "definitions": "A minimum counts if the guest has pulled none of the sheet's atoms from its place and lies within 3.3 Å of the defect's axis, or else only where no other was found. A landing is the lowest such one that an atom dropped from that side relaxed into, which can lie within the sheet, or at which the proposed paths stopped at over 0.5 Å from the middle on that side, if the way from there has the same top. A barrier is the path's top over that landing, so it leaves out the energy to get away again afterwards. The binding energy is the free atom's and the empty sheet's, less that of the deepest minimum that counts, which needn't lie on the path. A height is over the sheet's middle plane, as that lies about the atom. The solid metal is bcc Na.", "empty_sheet": {"cell": "C66O4", "unstrained_lattice_constant_A": 2.455, "faces_are_alike": true, "widest_straight_channel_radius_to_the_nuclei_A": 1.9, "buckling_A": 0.01, "cell_moment_muB": {"r²SCAN+rVV10": 0.0, "HSE06+rVV10": 0.0, "rev-vdW-DF2": 0.0, "RPBE": 0.0}, "work_function_of_the_upper_face_eV": 3.96, "about": "This is the lowest form that was found from starts near the plain cut. One whose atoms have hopped to other sites could be lower.", "largest_move_as_the_opening_relaxed_A": 0.1}, "free_atom_moment_muB": {"r²SCAN+rVV10": 1.0, "HSE06+rVV10": 1.0, "rev-vdW-DF2": 1.0, "RPBE": 1.0}, "energies": {"barrier_from_above_eV": {"r²SCAN+rVV10": 0.97, "HSE06+rVV10": 0.95, "rev-vdW-DF2": 0.99, "RPBE": 1.1}, "binding_energy_eV": {"r²SCAN+rVV10": 1.82, "HSE06+rVV10": 1.71, "rev-vdW-DF2": 1.54, "RPBE": 1.11}, "top_over_the_free_atom_eV": {"r²SCAN+rVV10": -0.85, "HSE06+rVV10": -0.76, "rev-vdW-DF2": -0.55, "RPBE": -0.01}, "deepest_minimum_over_the_solid_metal_eV": {"r²SCAN+rVV10": -0.68}, "top_over_the_solid_metal_eV": {"r²SCAN+rVV10": 0.28}, "deepest_minimum_over_an_adatom_on_the_perfect_sheet_eV": {"r²SCAN+rVV10": -0.89, "HSE06+rVV10": -0.91, "rev-vdW-DF2": -0.83, "RPBE": -0.67}, "top_over_an_adatom_on_the_perfect_sheet_eV": {"r²SCAN+rVV10": 0.08, "HSE06+rVV10": 0.04, "rev-vdW-DF2": 0.16, "RPBE": 0.43}}, "agreement": {"barrier_from_above": "The 4 functionals span 0.15 eV (15% of r²SCAN+rVV10's value), and agree on the sign.", "binding_energy": "The 4 functionals span 0.71 eV (39% of r²SCAN+rVV10's value), and agree on the sign.", "top_over_the_free_atom": "The 4 functionals span 0.84 eV (99% of r²SCAN+rVV10's value), and agree on the sign."}, "rates": {"about": "log₁₀ of the passages a second of an atom at the upper landing, by Arrhenius's law with an assumed, and not calculated, attempt frequency of 10¹³ per second. It leaves out getting away on the far side, and the atom's leaving by easier ways.", "at_100_C": {"r²SCAN+rVV10": -0.1, "HSE06+rVV10": 0.2, "rev-vdW-DF2": -0.4, "RPBE": -1.9, "spread_in_decades": 2.0}, "at_400_C": {"r²SCAN+rVV10": 5.7, "HSE06+rVV10": 5.9, "rev-vdW-DF2": 5.6, "RPBE": 4.8, "spread_in_decades": 1.1}}, "landing_from_above": {"height_A": 1.28, "nearest_neighbours_A": {"O": [2.26, 2.26, 2.26, 2.26]}, "guest_hirshfeld_moment_muB": 0.0, "guest_bader_charge_e": 0.92, "largest_move_of_a_sheet_atom_A": 0.12, "cell_moment_muB": {"r²SCAN+rVV10": 0.0, "HSE06+rVV10": 0.0, "rev-vdW-DF2": 0.0, "RPBE": 0.0}, "about_the_moments": "On the finer k-mesh r²SCAN+rVV10 gives the cell 0.45 μB, so these moments, and the splitting of any levels, come partly from the coarser one.", "work_function_of_the_upper_face_eV": 3.08}, "top_of_the_path": {"height_A": -0.0, "nearest_neighbours_A": {"O": [2.02, 2.02, 2.02, 2.02]}, "guest_hirshfeld_moment_muB": 0.0, "guest_bader_charge_e": 0.88, "largest_move_of_a_sheet_atom_A": 0.45, "cell_moment_muB": {"r²SCAN+rVV10": 0.0, "HSE06+rVV10": 0.0, "rev-vdW-DF2": 0.0, "RPBE": 0.0}, "about_the_moments": "On the finer k-mesh r²SCAN+rVV10 gives the cell 0.44 μB, so these moments, and the splitting of any levels, come partly from the coarser one.", "work_function_of_the_upper_face_eV": 3.59, "energy_of_bending_the_sheet_alone_eV": 0.64}, "path": {"about": "From above to below, in r²SCAN+rVV10, without the finer mesh. Energies count from the landing from above, and the images' include the smearing's entropy.", "steps": [{"minimum_eV": 0.0, "height_A": 1.28, "nearest_neighbours_A": {"O": [2.26, 2.26, 2.26, 2.26]}}, {"hop": "climbed", "top_eV": 0.96, "images_height_A": [1.28, 1.15, -0.0, -1.01, -1.28], "images_eV": [0.0, 0.11, 0.96, 0.15, 0.0], "images_cell_moment_muB": [0, 0, 0, 0, 0]}, {"minimum_eV": 0.0, "height_A": -1.28, "nearest_neighbours_A": {"O": [2.26, 2.26, 2.26, 2.26]}}], "crosses_this_far_from_the_axis_A": 0.0}, "structures": {"about": "Cartesian positions in Å, from r²SCAN+rVV10, of the guest and of 24 of the sheet's atoms about its way.", "cell": [[14.728, 0.0, 0.0], [-7.364, 12.755, 0.0], [0.0, 0.0, 14.0]], "empty": ["C -1.78 2.49 0.00", "O -0.58 1.81 0.00", "C -1.82 3.88 0.00", "C 1.82 -3.88 0.00", "O 0.58 -1.81 0.00", "C 1.78 -2.49 0.00", "O 1.86 0.41 0.00", "C 3.04 -0.30 0.00", "C 0.63 2.48 0.00", "C 1.84 1.78 0.00", "C 0.63 3.90 0.00", "C 2.98 -1.72 0.00", "C 4.27 0.37 0.00", "C 3.06 2.49 0.00", "C -4.27 -0.37 0.00", "C -4.30 -1.79 0.00", "C -3.06 -2.49 0.00", "C -3.04 0.30 0.00", "O -1.86 -0.41 0.00", "C -2.98 1.72 0.00", "C -0.63 -3.90 0.00", "C 0.59 -4.62 0.00", "C -1.84 -1.78 0.00", "C -0.63 -2.48 0.00"], "landing_from_above": ["Na 0.00 0.00 1.33", "C -1.79 2.50 0.05", "O -0.56 1.82 0.11", "C -1.82 3.89 0.02", "C 1.82 -3.89 0.01", "O 0.56 -1.82 0.11", "C 1.79 -2.50 0.05", "O 1.85 0.43 0.11", "C 3.06 -0.31 0.05", "C 0.64 2.51 0.02", "C 1.85 1.81 0.02", "C 0.63 3.92 -0.02", "C 2.98 -1.72 0.04", "C 4.28 0.37 0.03", "C 3.08 2.51 -0.01", "C -4.28 -0.37 0.02", "C -4.31 -1.79 0.00", "C -3.08 -2.51 -0.02", "C -3.06 0.31 0.05", "O -1.85 -0.43 0.11", "C -2.98 1.72 0.04", "C -0.63 -3.92 -0.03", "C 0.60 -4.63 -0.01", "C -1.85 -1.81 0.01", "C -0.64 -2.51 0.01"], "top_of_the_path": ["Na 0.00 0.00 0.00", "C -1.81 2.52 0.15", "O -0.58 1.89 0.44", "C -1.83 3.90 0.12", "C 1.83 -3.90 -0.12", "O 0.58 -1.89 -0.44", "C 1.81 -2.52 -0.15", "O 1.93 0.44 0.44", "C 3.08 -0.31 0.15", "C 0.65 2.53 0.28", "C 1.86 1.82 0.28", "C 0.64 3.93 0.19", "C 2.98 -1.72 0.00", "C 4.29 0.37 0.12", "C 3.09 2.52 0.19", "C -4.29 -0.37 -0.12", "C -4.31 -1.79 -0.16", "C -3.09 -2.52 -0.19", "C -3.09 0.31 -0.15", "O -1.93 -0.44 -0.44", "C -2.98 1.72 0.00", "C -0.64 -3.93 -0.19", "C 0.60 -4.63 -0.16", "C -1.87 -1.82 -0.28", "C -0.65 -2.53 -0.28"]}, "run_times": ["relaxation with r²SCAN+rVV10 in our DFT code (2 atoms): 4 s on 8 vCPUs (AMD EPYC).", "starting structures, relaxed by the learned potential PET-MAD-S 1.6 (70 atoms): 58 s on 4 vCPUs (AMD EPYC).", "r²SCAN+rVV10 relaxations in our DFT code, with searches for lower electronic states, 7 runs (70 to 71 atoms): 95 to 258 s each on 16 vCPUs (AMD EPYC).", "a search for resting places and paths, by the learned potential PET-MAD-S 1.6 (71 atoms): 299 s on 8 vCPUs (AMD EPYC).", "r²SCAN+rVV10 climbing elastic band in our DFT code, with a search for lower electronic states at its top (71 atoms): 245 s on 16 vCPUs (AMD EPYC).", "single points in our DFT code, with searches for lower electronic states, by r²SCAN+rVV10, rev-vdW-DF2, RPBE, 4 runs (1 to 71 atoms): 58 to 468 s each on 16 vCPUs (AMD EPYC).", "HSE06+rVV10 single point in our DFT code, started from r²SCAN+rVV10's, with searches for lower electronic states, 4 runs (1 to 71 atoms): 13 to 37 s each on one H200.", "single points in our DFT code, with searches for lower electronic states, by r²SCAN+rVV10 (70 atoms): 90 s on 16 vCPUs (AMD EPYC).", "r²SCAN+rVV10 relaxation of the solid metal in our DFT code (1 atoms): 17 s on 8 vCPUs (AMD EPYC)."]}